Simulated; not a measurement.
{"material": "amorphous In₅₂Sn₃₄Al₁₄ oxide", "family": "amorphous oxide semiconductors", "design": {"base": "In", "second": "Sn", "second_percent": 34, "third": "Al", "third_percent": 14, "fourth": null, "fourth_percent": 0}, "nominal_atomic_percent": {"Al": 5.24, "In": 19.48, "O": 62.55, "Sn": 12.73}, "method": "One cell of this glass, which learned potentials quenched from the melt and DFT then relaxed. One cell's values scatter about the glass's. Springs kept the hot anions from pairing. So fast a quench leaves more disorder than a real glass has, and the composition may really crystallise or unmix. VASP then calculated the cells in r²SCAN+rVV10 at one k-point, without spin. A cell counts as relaxed if no force is over 0.15 eV/Å. A learned potential proposes how the ions follow a strain or a field, and directions in which it slides are pinned. That can leave one cell's modulus a fifth too high. The moduli are Voigt's averages, an upper bound. Neighbours are counted within 1.32 times the cation's usual distance to its three nearest anions, and their means are over the cations. The mean bond length averages each kind of bond's median. The formation energy is from the elements' crystals and molecules, whose runs had their own cutoff and k-meshes, with no correction. The electrons' responses are plain r²SCAN's. The spectrum is of independent electrons on a finer mesh, with the empty bands raised by HSE06's shift. Tauc's line is fitted where α is 30,000 to 200,000 per cm, and no gap is given where it ends well below the cells' lowest transitions. The index is at 633 nm, from ε∞ in a finite field, with that spectrum's dispersion.", "check_against_measurements": {"summary": "Against measurements on dense films and bulk glasses of oxides and oxynitrides, this method's mean error, and its root-mean-square error in a change, were: density 1% low and 5% (45 cases); Young's modulus 18% low and 21% (29 cases); index 1% high and 3% (34 cases); dielectric constant κ 3% low and 37% (76 cases); Tauc gap 13% low and 23% (31 cases, and 1 with no value). Over amorphous materials of all sorts, they were 1% high and 2% for 50 bond lengths, and 1% high and 13% for 53 coordination numbers. No formation energy or thermal conductivity was compared.", "properties": {"density": {"bar": "met", "least_change_taken_as_resolved": "12%"}, "Young's modulus": {"bar": "missed, with an error in a change of 21% (23% among films), against a bar of 11% and 64% for predicting no change", "least_change_taken_as_resolved": "26%"}, "refractive index": {"bar": "missed, with an error in a change of 4.1% among films, against a bar of 3.5% and 19% for predicting no change", "least_change_taken_as_resolved": "7%"}, "dielectric constant κ": {"bar": "missed, with an error in a change of 37% (45% among films), against a bar of 15% and 90% for predicting no change", "least_change_taken_as_resolved": "57%"}, "mean bond length": {"bar": "missed, with an error in a change of 2.7% among films, against a bar of 2% and 22% for predicting no change", "least_change_taken_as_resolved": "4%"}, "mean coordination number": {"bar": "missed, with an error in a change of 13% (15% among films), against a bar of 10% and 69% for predicting no change", "least_change_taken_as_resolved": "17%"}}}, "atoms_in_the_cell": {"Al": 5, "In": 19, "O": 62, "Sn": 13}, "density_g_per_cm3": 6.305, "youngs_modulus_gpa": 106.09, "mean_coordination": 5.432, "mean_bond_length_angstrom": 2.083, "formation_energy_ev_per_atom": -1.94, "bulk_modulus_gpa": 119.011, "shear_modulus_gpa": 39.251, "failures": [], "structure_from_the_learned_potential": {"cubic_cell_side_angstrom": 10.87, "positions_angstrom": {"Al": [[4.369, 10.202, 8.832], [7.079, 9.946, 4.253], [6.345, 6.806, 4.983], [9.075, 7.991, 5.578], [1.462, 10.539, 10.045]], "In": [[9.258, 4.287, 5.006], [3.766, 8.342, 4.527], [1.47, 7.735, 1.569], [3.582, 4.874, 3.216], [6.003, 7.705, 1.994], [6.495, 3.669, 6.985], [10.386, 4.476, 2.105], [1.342, 2.745, 5.117], [7.166, 10.223, 10.769], [2.883, 0.388, 6.009], [10.859, 2.201, 8.495], [7.073, 8.104, 8.171], [8.858, 1.456, 2.25], [1.682, 8.18, 7.593], [9.353, 4.988, 8.484], [9.46, 8.647, 2.346], [1.204, 10.662, 3.028], [4.629, 3.141, 0.812], [3.582, 2.32, 8.544]], "O": [[5.922, 7.344, 9.686], [4.489, 3.953, 7.399], [7.96, 1.181, 0.314], [2.519, 3.377, 9.986], [0.567, 1.195, 10.267], [4.924, 1.051, 1.814], [2.019, 9.517, 0.533], [8.416, 8.683, 4.097], [3.479, 8.611, 8.846], [3.301, 1.639, 4.428], [2.832, 9.233, 6.149], [1.894, 2.006, 7.119], [1.85, 6.695, 6.079], [6.208, 2.235, 5.477], [10.645, 6.452, 2.472], [5.93, 8.349, 4.046], [5.446, 10.616, 4.979], [2.568, 6.763, 3.338], [7.481, 9.074, 1.547], [0.204, 6.731, 8.729], [0.449, 4.213, 8.103], [5.958, 9.802, 7.94], [0.359, 4.321, 0.214], [7.965, 10.588, 5.769], [6.938, 4.446, 8.976], [6.868, 3.82, 0.728], [7.482, 7.488, 6.279], [7.351, 5.409, 4.507], [2.257, 0.933, 1.578], [8.367, 4.455, 6.791], [8.471, 6.641, 9.42], [2.966, 0.332, 9.44], [0.39, 4.488, 4.172], [10.035, 10.673, 2.554], [8.59, 3.61, 2.967], [5.316, 3.407, 2.961], [5.265, 2.313, 9.938], [4.249, 8.221, 1.074], [3.211, 9.77, 3.099], [0.636, 9.402, 8.958], [7.11, 1.855, 7.987], [0.926, 0.432, 5.001], [2.164, 6.541, 0.04], [10.076, 2.306, 5.424], [7.194, 0.612, 3.278], [9.222, 3.191, 9.562], [4.803, 5.458, 0.184], [9.88, 0.613, 7.85], [4.757, 6.682, 5.801], [5.143, 10.245, 10.473], [8.378, 9.32, 9.303], [7.494, 6.25, 1.457], [5.327, 6.023, 3.118], [2.969, 6.029, 8.498], [10.253, 9.054, 6.31], [2.893, 4.291, 5.074], [9.9, 6.471, 5.327], [0.626, 8.565, 3.406], [10.808, 2.436, 2.11], [4.416, 0.708, 7.451], [2.814, 3.679, 1.744], [10.451, 8.295, 0.595]], "Sn": [[6.879, 4.673, 2.686], [6.342, 0.53, 6.707], [0.744, 6.596, 4.334], [3.945, 7.15, 10.173], [6.763, 5.669, 10.5], [7.332, 2.582, 9.875], [3.778, 10.369, 1.196], [3.403, 5.432, 6.608], [5.259, 1.48, 3.786], [1.395, 2.521, 0.708], [9.991, 8.191, 9.594], [9.973, 0.22, 5.982], [1.458, 5.154, 9.602]]}}, "structure_relaxed_by_dft": {"cubic_cell_side_angstrom": 10.851, "positions_angstrom": {"Al": [[4.348, 10.177, 8.811], [7.067, 9.914, 4.247], [6.328, 6.783, 4.969], [9.063, 7.97, 5.582], [1.446, 10.533, 10.038]], "In": [[9.248, 4.275, 4.997], [3.762, 8.332, 4.513], [1.486, 7.722, 1.578], [3.575, 4.868, 3.216], [5.984, 7.697, 1.986], [6.492, 3.676, 6.955], [10.361, 4.479, 2.098], [1.335, 2.745, 5.097], [7.147, 10.21, 10.743], [2.881, 0.389, 5.991], [10.847, 2.197, 8.47], [7.073, 8.095, 8.154], [8.843, 1.457, 2.254], [1.625, 8.203, 7.543], [9.359, 4.985, 8.465], [9.444, 8.621, 2.34], [1.205, 10.65, 3.02], [4.617, 3.134, 0.808], [3.577, 2.322, 8.519]], "O": [[5.906, 7.316, 9.649], [4.482, 3.933, 7.367], [7.954, 1.18, 0.313], [2.504, 3.369, 9.966], [0.547, 1.202, 10.257], [4.928, 1.051, 1.803], [2.002, 9.508, 0.542], [8.42, 8.67, 4.1], [3.451, 8.59, 8.816], [3.286, 1.648, 4.406], [2.822, 9.217, 6.127], [1.89, 2.008, 7.096], [1.84, 6.683, 6.081], [6.188, 2.23, 5.465], [10.615, 6.452, 2.477], [5.934, 8.34, 4.044], [5.428, 10.589, 4.978], [2.577, 6.757, 3.342], [7.47, 9.056, 1.536], [0.219, 6.732, 8.709], [0.467, 4.215, 8.065], [5.955, 9.79, 7.949], [0.335, 4.325, 0.203], [7.95, 10.552, 5.769], [6.91, 4.446, 8.951], [6.874, 3.811, 0.723], [7.467, 7.473, 6.262], [7.332, 5.378, 4.516], [2.261, 0.942, 1.566], [8.373, 4.432, 6.787], [8.472, 6.627, 9.421], [2.952, 0.335, 9.426], [0.398, 4.484, 4.152], [10.017, 10.652, 2.543], [8.573, 3.596, 2.962], [5.305, 3.406, 2.962], [5.254, 2.303, 9.917], [4.225, 8.201, 1.066], [3.226, 9.77, 3.095], [0.627, 9.401, 8.954], [7.097, 1.855, 7.97], [0.922, 0.414, 4.996], [2.163, 6.517, 0.052], [10.053, 2.296, 5.391], [7.182, 0.599, 3.274], [9.209, 3.188, 9.536], [4.807, 5.45, 0.205], [9.863, 0.608, 7.83], [4.75, 6.672, 5.807], [5.121, 10.224, 10.454], [8.372, 9.312, 9.289], [7.491, 6.241, 1.461], [5.328, 6.027, 3.142], [2.997, 5.981, 8.506], [10.252, 9.018, 6.33], [2.876, 4.292, 5.073], [9.885, 6.449, 5.331], [0.636, 8.555, 3.42], [10.795, 2.435, 2.12], [4.403, 0.696, 7.442], [2.798, 3.681, 1.741], [10.443, 8.269, 0.598]], "Sn": [[6.868, 4.664, 2.679], [6.329, 0.527, 6.701], [0.745, 6.586, 4.334], [3.933, 7.132, 10.142], [6.765, 5.662, 10.482], [7.321, 2.58, 9.854], [3.769, 10.359, 1.185], [3.395, 5.427, 6.605], [5.248, 1.473, 3.776], [1.385, 2.526, 0.706], [9.978, 8.181, 9.585], [9.953, 0.215, 5.964], [1.452, 5.152, 9.583]]}}, "run_times": ["melt and quench on the learned potential PET-MAD-S 1.6 (with VASP's single points, to correct its pressure), 6 runs (96 to 101 atoms): 3,411 to 5,028 s each on 16 vCPUs (AMD EPYC, Intel Xeon).", "r²SCAN+rVV10 relaxation in VASP, 6 runs (96 to 101 atoms): 681 to 2,097 s each on 16 vCPUs (AMD EPYC, Intel Xeon).", "r²SCAN response to a field in VASP, 4 runs (96 to 101 atoms): 1,559 to 2,286 s each on 16 vCPUs (AMD EPYC, Intel Xeon).", "r²SCAN+rVV10 force constants in VASP, 4 runs (96 to 101 atoms): 841 to 1,501 s each on 16 vCPUs (AMD EPYC, Intel Xeon).", "r²SCAN+rVV10 elastic constants in VASP, 6 runs (96 to 101 atoms): 1,576 to 2,437 s each on 16 vCPUs (AMD EPYC).", "HSE06 levels in VASP, 4 runs (96 to 101 atoms): 210 to 310 s each on 16 vCPUs (AMD EPYC, Intel Xeon).", "r²SCAN optical spectrum in VASP, 4 runs (96 to 101 atoms): 1,633 to 2,326 s each on 16 vCPUs (AMD EPYC, Intel Xeon)."]}